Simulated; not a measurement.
{"formula": "Cs2Ag2HgCl6", "space_group": "R-3m", "property": "effective masses", "method": {"name": "r²SCAN+rVV10 without spin–orbit coupling or phonons, as the bare bands' conductivity masses, averaged over each edge's carriers at 300 K", "program": "The DFT code and BoltzTraP2 26.3.1", "known_error": "In our tests against HSE06 with spin–orbit coupling, r²SCAN's mean masses were 8% off for the electrons of 12 semiconductors and 13% off for the holes of nine, which were mostly too light."}, "notes": ["A carrier's mass is the harmonic mean over directions.", "The distance to the next band is the least at one k-point, among the states within 0.1 eV of the edge.", "Spin–orbit coupling on its heavy atoms can change the masses markedly.", "Spin–orbit coupling splits a degenerate valence top, and can make the holes' density-of-states mass lighter.", "The remaining notes are on the crystal's structure and ground state.", "r²SCAN+rVV10 puts Cu's and Ag's filled d levels too high, so such a compound's gap is typically 1 to 2 eV too narrow, and can close."], "values": {"electron_mass_mₑ": 0.26, "electron_masses_by_direction_mₑ": {"in the ab plane": 0.24, "along c": 0.3}, "electron_density_of_states_mass_mₑ": 0.25, "effective_density_of_conduction_states_at_300_K_per_cm3": 3.2e+18, "conduction_bottom_at": "Γ", "distance_to_the_next_conduction_band_eV": 2.88, "hole_mass_mₑ": 1.8, "hole_masses_by_direction_mₑ": {"in the ab plane": 1.3, "along c": 6.7}, "hole_density_of_states_mass_mₑ": 6.0, "effective_density_of_valence_states_at_300_K_per_cm3": 3.7e+20, "valence_top_at": "Γ", "distance_to_the_next_valence_band_eV": 0.0}, "structure": {"cell": {"a": 7.799, "c": 19.214}, "sites": [["Cs", "6c", 0, 0, 0.2367], ["Ag", "6c", 0, 0, 0.4265], ["Hg", "3a", 0, 0, 0], ["Cl", "18h", 0.1522, 0.8478, 0.0874]], "relaxed_in": "r²SCAN+rVV10", "starting_structure": "a calculated one from the Alexandria database"}, "ground_state": {"method": "r²SCAN+rVV10", "program": "dft", "energy_above_hull_meV_per_atom": 66, "magnetic_order": "none"}, "notes_on_the_results": {"notes": ["Two bands meet at the valence top, to within 5 meV."]}, "run_times": {"this_property": ["r²SCAN+rVV10 single point with band energies (11 atoms, 3×3×3 k-mesh, bands at 28 k-points): 13 s on 4 vCPUs (Intel Xeon).", "r²SCAN+rVV10 single point with band energies, 5 runs (11 atoms, 3×3×3 k-mesh): from 11 s (bands at 74 k-points) to 25 s (bands at 320 k-points) on 16 vCPUs (Intel Xeon), summing to 1.7 min.", "BoltzTraP2, band interpolation and Boltzmann transport (11 atoms, 5 bands, 494 irreducible k-points): 13 s on 4 vCPUs (AMD EPYC).", "Together these used 28 vCPU-minutes."]}}